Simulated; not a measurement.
{"formula": "ZrMo", "space_group": "P4/nmm", "property": "Bader charges", "method": {"name": "r²SCAN, with Bader's analysis of the density", "program": "our DFT code", "known_error": "In our tests on over 100 crystals, our DFT code's and VASP's mean charges of an element differed by 0.01 e in the median, and by about 0.3 e at most, in perchlorates, where our DFT code's match a calculation with all the electrons."}, "notes": ["A Bader charge is not an oxidation state: in a salt it's usually smaller, and in an alloy it also counts how the atoms share the space.", "Our own script averages the atoms' charges, and gives any maximum of the density on a bond between two like atoms of a non-metal or metalloid to those atoms.", "Electrons between the atoms, as in an electride, count as an atom's unless the density has a maximum there."], "structure": {"origin_choice": 2, "cell": {"a": 3.218, "c": 7.329}, "sites": [["Zr", "2c", 0.25, 0.25, 0.1501], ["Mo", "2c", 0.25, 0.25, 0.5959]], "relaxed_in": "r²SCAN", "starting_structure": "a calculated one from the Alexandria database"}, "values": {"mean_charges_e": {"Zr": 0.64, "Mo": -0.61}, "mean_basin_volumes_Å3": {"Zr": 18.2, "Mo": 19.6}, "electrons_outside_the_atoms_per_formula_unit": 0.02}, "ground_state": {"method": "r²SCAN", "program": "our DFT code", "energy_above_hull_meV_per_atom": 111, "magnetic_order": "none"}, "notes_on_the_results": {"notes": ["The density has maxima away from the nuclei, whose 0.02 electrons per formula unit belong to no atom."]}, "run_times": {"this_property": ["Our DFT code, r²SCAN single point with Bader charges (4 atoms, 2,700 k-points): 24 s on 4 vCPUs (Intel Xeon)."]}}